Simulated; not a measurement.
{"formula": "Ag5IO6", "space_group": "R-3c", "property": "each d shell's own U and V, and the gap and moments with them", "method": {"name": "linear response for U and V, starting from the crystal as relaxed in r²SCAN", "program": "dft", "settings": {"element": "Ag"}, "run_in": "PBEsol+U+V", "as_run": ["Linear response in the DFT code, in PBEsol, gives this crystal no U. Ag has a full d shell, with every orbital at least 96% filled, and a full shell barely responds to a shift of its levels, so that a U from it would mean nothing."], "in_general": "U, the repulsion within a d shell, and V, that with the ligands' p shells, come from their occupations' response to shifted levels, self-consistently in PBEsol, on the ground state's structure and magnetic order. A U belongs to its functional and orbitals, here the 2+ ions'. Gaps missed measured ones by 0.7 eV on average. A 3d oxide's valence top can be falsely O p, as in LiCoO₂. The DFT code calculates the states, their responses and each U and V. Our own scripts take means, gaps and orbitals' shares from its outputs, and the middle of any V that it gives only as a range."}, "values": {"mean_U_by_linear_response_in_eV": null, "mean_V_to_the_ligands_by_linear_response_in_eV": null, "band_gap_by_PBEsol+U+V_in_eV": null, "largest_moment_of_an_atom_by_PBEsol+U+V_in_μB": null, "d_share_of_the_valence-band_top_by_PBEsol+U+V_in_%": null}, "structure": {"cell": {"a": 5.9, "c": 32.557}, "sites": [["Ag", "12c", 0, 0, 0.1486], ["Ag", "18e", 0.2962, 0, 0.25], ["I", "6b", 0, 0, 0], ["O", "36f", 0.051, 0.2873, 0.4666]], "relaxed_in": "r²SCAN", "starting_structure": "a measured one from the Crystallography Open Database"}, "notes_on_the_results": {"notes": ["Linear response in the DFT code, in PBEsol, gives this crystal no U. Ag has a full d shell, with every orbital at least 96% filled, and a full shell barely responds to a shift of its levels, so that a U from it would mean nothing."]}, "run_times": {"this_calculation": ["PBEsol+U+V ground state (24 atoms, 4 k-points): 2 s on 32 vCPUs (AMD EPYC)."]}}